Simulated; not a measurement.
{"formula": "Mn2CoIr9", "space_group": "P4/mmm", "property": "Mössbauer parameters", "of": {"nucleus": "193Ir"}, "method": {"name": "r²SCAN", "program": "dft", "known_error": "These runs use the DFT code's usual PAW data, as the ground state did."}, "notes": ["The hyperfine field rests on the calculated magnetic order, leaves out its orbital and dipolar parts, which can be as large, and isn't given as a value. It has hardly been tested at this nucleus, and may be several times off.", "Spin–orbit coupling is left out, which can move the gradients at and beside Ir. In our tests it moved some heavy elements' by next to nothing, and Bi's in Bi₂Se₃ by over half.", "The gradients are those of the magnetic state, whose order, uneven filling of the orbitals or slight distortion can give a site a gradient or an asymmetry that the structure's symmetry forbids.", "The remaining notes are on the crystal's structure and ground state.", "r²SCAN puts the magnetic metals Cr, Fe and Co too low in energy beside many of their compounds, so one that has been made can seem unstable, most of all where that element is among its competing phases.", "r²SCAN can give a metal moments that are too large, or that the real one lacks, and can choose the wrong order."], "caution": "Some of these results are doubtful; see the notes after them.", "structure": {"cell": {"a": 3.805, "c": 11.431}, "sites": [["Mn", "2g", 0, 0, 0.3314], ["Co", "1a", 0, 0, 0], ["Ir", "1c", 0.5, 0.5, 0], ["Ir", "2e", 0, 0.5, 0.5], ["Ir", "2h", 0.5, 0.5, 0.333], ["Ir", "4i", 0, 0.5, 0.1643]], "relaxed_in": "r²SCAN", "starting_structure": "a calculated one from the Alexandria database"}, "values": {"sites": {"Ir1": {"isomer_shift_mm_per_s": 0.46, "quadrupole_splitting_mm_per_s": -1.09, "Vzz_1e21_V_per_m2": -7.1, "asymmetry": 0, "Vzz_axis": "along c", "contact_hyperfine_field_T": null}, "Ir2": {"isomer_shift_mm_per_s": 0.45, "quadrupole_splitting_mm_per_s": -0.34, "Vzz_1e21_V_per_m2": -2.09, "asymmetry": 0.55, "Vzz_axis": "at right angles to c", "contact_hyperfine_field_T": null}, "Ir3": {"isomer_shift_mm_per_s": 0.45, "quadrupole_splitting_mm_per_s": -1.08, "Vzz_1e21_V_per_m2": -7.03, "asymmetry": 0, "Vzz_axis": "along c", "contact_hyperfine_field_T": null}, "Ir4": {"isomer_shift_mm_per_s": 0.46, "quadrupole_splitting_mm_per_s": -1.01, "Vzz_1e21_V_per_m2": -6.5, "asymmetry": 0.22, "Vzz_axis": "at right angles to c", "contact_hyperfine_field_T": null}}, "mean_isomer_shift_mm_per_s": 0.45}, "ground_state": {"method": "r²SCAN", "program": "dft", "energy_above_hull_meV_per_atom": 30, "magnetic_order": "antiferromagnetic"}, "notes_on_the_results": {"notes": ["The parameters are for atoms at rest. Velocities are for the γ ray of 73 keV. The splitting has the sign of eQVzz, for the ground level's tabulated quadrupole moment Q of +751 mb (Stone, IAEA, INDC(NDS)-0833, 2021). A site's number counts its element's sites in the structure's order.", "At Ir1 the calculation gives a contact hyperfine field of size 16.6 T.", "At Ir2, a coarser mesh of k-points changes the quadrupole splitting by 0.02 mm/s.", "At Ir2 the calculation gives a contact hyperfine field of zero.", "At Ir3 the calculation gives a contact hyperfine field of size 44.4 T.", "At Ir4 the calculation gives a contact hyperfine field of size 17.4 T.", "By Löwdin's projections in the DFT code, Ir1's d orbitals hold 7.91 electrons, and dxy + dx²−y² − (dxz + dyz)/2 − dz² is +0.09, with z along the axis of Vzz; Ir3's d orbitals hold 7.95 electrons, and dxy + dx²−y² − (dxz + dyz)/2 − dz² is +0.09, with z along the axis of Vzz; Ir4's d orbitals hold 7.94 electrons, and dxy + dx²−y² − (dxz + dyz)/2 − dz² is +0.08, with z along the axis of Vzz. These counts move charge from anions to cations, so they compare only between sites with like neighbours, and to about 0.03 electron. A positive imbalance makes Vzz more positive, but uneven p orbitals, which aren't counted, often outweigh it.", "The isomer shift is against Ir metal, from the density at the nucleus by a straight line that is fitted to the measured shifts of 7 sites. So few sites make the known error itself unsure, and five of them are complex ions, which we calculated in salts of our own choice."]}, "run_times": {"this_property": ["r²SCAN single point with electric field gradients (24 atoms, 576 k-points, spin-polarised): 6.4 min on 16 vCPUs (Intel Xeon).", "r²SCAN single point with electric field gradients on a coarser k-mesh as a check (24 atoms, 324 k-points, spin-polarised): 2.8 min on 16 vCPUs (Intel Xeon).", "r²SCAN single point (24 atoms, 324 k-points, spin-polarised): 71 s on 16 vCPUs (AMD EPYC).", "Together these used 2.8 vCPU-hours."]}}